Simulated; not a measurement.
{"formula": "La2GeSi3", "space_group": "Fmmm", "property": "plasma frequency and Fermi velocity", "method": {"name": "r²SCAN", "program": "The DFT code and BoltzTraP2 26.3.1", "known_error": "In our tests on 28 metals, its plasma frequencies missed the measured ones by 13% in the median and were mostly too high, most of all in the magnets Fe and FeSn, at 1.7 and 2.6 times the measured."}, "notes": ["BoltzTraP2 interpolated the bands from 942 irreducible k-points. The sums over the Fermi surface are at 300 K, without spin–orbit coupling. The plasma frequency is Drude's, unscreened. All electrons are taken to have one mean free path λ, which isn't calculated. Correlations that make electrons heavier are left out."], "caution": "The crystal's structure or ground state is in some doubt; see the notes after the results.", "values": {"plasma_frequency_eV": 5.02, "rms_fermi_velocity_1e5_m_per_s": 5.7, "resistivity_times_mean_free_path_1e-16_ohm_m2": 11.9, "lowest_plasma_frequency_eV": 3.49, "highest_plasma_frequency_eV": 5.89, "resistivity_times_mean_free_path_along_best_axis_1e-16_ohm_m2": 8.9, "resistivity_times_mean_free_path_along_worst_axis_1e-16_ohm_m2": 20.9}, "structure": {"cell": {"a": 8.495, "b": 8.783, "c": 14.355}, "sites": [["La", "8f", 0.25, 0.25, 0.25], ["La", "8h", 0, 0.2482, 0], ["Ge", "8i", 0, 0, 0.3345], ["Si", "8i", 0, 0, 0.1625], ["Si", "16n", 0.2436, 0, 0.082]], "relaxed_in": "r²SCAN", "starting_structure": "a calculated one from the Alexandria database"}, "ground_state": {"method": "r²SCAN", "program": "dft", "energy_above_hull_meV_per_atom": 51, "magnetic_order": "none"}, "notes_on_the_results": {"notes": ["The plasma frequency is 5.89 eV along a, 5.35 along c and 3.49 along b, with a root mean square of 5.02. On their own k-mesh, these sums have 0.66 states per eV and atom at the Fermi level.", "The resistivity times λ is 8.90 × 10⁻¹⁶ Ω m² along a, 11.0 along c and 20.9 along b, with a harmonic mean of 11.9.", "The remaining notes are on the crystal's structure and ground state.", "Another structure of this formula, one from OQMD in space group Imm2, lies 36 meV per atom below the crystal."]}, "run_times": {"this_property": ["r²SCAN single point with band energies, 7 runs (12 atoms, 192 k-points): from 6 s (bands at 62 k-points) to 53 s (bands at 942 k-points) on 16 vCPUs, summing to 2.8 min.", "BoltzTraP2, band interpolation and Boltzmann transport, 4 runs (12 atoms, 7 bands): from 5 s (62 irreducible k-points) to 10 s (942 irreducible k-points) on 4 vCPUs (Intel Xeon), summing to 27 s.", "Together these used 47 vCPU-minutes."]}}